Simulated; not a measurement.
{"material": "AgZn on ZnO(000-1)", "family": "contacts to zinc oxide and gallium oxide", "design": {"semiconductor": "ZnO", "face": "(000-1)", "contact": "AgZn"}, "name": "AgZn on ZnO(000-1)", "semiconductor": "ZnO", "semiconductor_face": "(000-1)", "contact": "AgZn", "contact_structure": "relaxed from COD 9008800", "contact_space_group": "Pm-3m", "spin": "none, so any magnetic order is left out", "terminating_element": null, "segregated_element": null, "method": "Periodic cells of alternating semiconductor and contact, each with two interfaces and its own orientation of the contact, which takes the strain. The learned potential PET-MAD chose each cell's endings and arrangement. Our DFT code then relaxed all but the semiconductor's middle in r²SCAN (PAW, 480 eV). A barrier joins r²SCAN's Fermi level to the bulk's HSE06 band edges through the electrostatic potential in that middle, with spin–orbit coupling in the valence edge. It is the named face's, and the interface energy is the mean of that face's and the opposite one's. The interface energy is against the bulk semiconductor and the strained contact, whose strain energy is the learned potential's, at the chemical potentials given, which are in the middle of any range that is left free, and against the pure element for any added atoms. That with no reservoir has each cell at the potentials that favour it least, of those that the two crystals allow. A relaxation has settled once its forces are under 0.12 eV/Å and the next step promises under 0.03 eV, or once they are under 0.35 eV/Å and two steps have gained under 0.03 eV.", "check_against_measurements": {"summary": "This method failed its comparison with measurements on such contacts. Against published electron barriers of 28 contacts on ZnO and β-Ga₂O₃, it was 0.57 eV off (root mean square), and 0.28 eV too low on average. The difference between two contacts was 0.75 eV off, which is worse than the 0.25 eV of predicting none, as it makes barriers vary with the metal far more than measured ones do. Compounds and interface energies are unchecked. That comparison came before the search was made to favour stoichiometric faces, and a rerun of most of its cases was still worse than predicting none. The calculated gaps of ZnO and β-Ga₂O₃ are only 2.50 and 4.19 eV, against a measured 3.35 (as quoted in Allen's thesis, University of Canterbury, 2008) and 4.88 (as quoted by Mock et al., Physical Review B 96, 245205, 2017), so hole barriers are probably too low. So these values are this method's, and aren't known to be a real contact's.", "properties": {}}, "notes": ["with one cell, the barrier is that of the arrangement found, and another search could give a different one", "on this polar face the barrier is rough, as the potential's slope in the semiconductor's middle is followed in a straight line to the face", "every interface is clean and at 0 K; the search lets the outer 3 to 4 Å of each crystal mix, which for a reactive metal can take up most or all of the contact, as that may be only 11 Å thick", "the search is short and can miss the lowest arrangement, and the barriers have no image lowering or band bending", "the k-mesh is shifted to leave out the zone's centre, so states at a band's very edge aren't sampled; a negative barrier means that the Fermi level lies in the band, and its size is rough", "VASP supplied the band edges' small steps from the k-mesh to the true extrema, and the spin–orbit shift", "in choosing the cells, any more or less O than a stoichiometric face has was priced at whichever end of the semiconductor's range of chemical potentials favours it least", "the search could add or remove outer atoms, so the element that meets the contact needn't be the one that usually ends this face"], "caution": "Some of these results are doubtful; see the notes after them.", "electron_barrier_eV": 0.25, "hole_barrier_eV": 2.25, "hse06_band_gap_eV": 2.5, "interface_energy_J_per_m2": 1.18, "interface_energy_with_no_reservoir_J_per_m2": 1.2, "values_are": "means over the cells", "cells_without_a_result": 0, "barrier_standard_error_eV": 0.27, "barrier_standard_error_is": "from the 0.27 eV by which such a contact's cells usually scatter", "chemical_potentials_against_the_elements_eV": {"Zn": -0.03, "O": -3.24, "Ag": -0.03}, "cells": [{"contact_face": "(111)", "contact_strains_percent": [-3.5, -3.5], "area_angstrom2": 63.6, "formula": "Ag24O61Zn88", "electron_barrier_eV": 0.25, "hole_barrier_eV": 2.25, "interface_energy_J_per_m2": 1.18, "rough_electron_barrier_at_the_opposite_face_eV": -0.25, "k_mesh": [4, 4, 1], "largest_force_eV_per_angstrom": 0.04, "relaxation_settled": true, "thickest_mixed_layer_angstrom": 0.0, "contact_atoms": 51, "contact_atoms_over_3.6_angstrom_from_the_semiconductors": 34, "structure_from_the_learned_potential": {"lattice_angstrom": [[6.478, 5.61, 0.0], [-8.097, 2.805, 0.0], [3.065, 0.257, 36.013]], "species": ["Ag", "Ag", "Ag", "Zn", "Zn", "Ag", "Zn", "Ag", "Ag", "Zn", "Zn", "Zn", "Ag", "Ag", "Zn", "O", "O", "O", "Zn", "Zn", "Zn", "O", "O", "Zn", "Zn", "Zn", "Zn", "Zn", "Zn", "O", "O", "O", "O", "O", "O", "O", "Zn", "Zn", "Zn", "Zn", "Zn", "Zn", "Zn", "Zn", "Zn", "Zn", "Zn", "O", "O", "O", "O", "O", "O", "O", "Zn", "Zn", "Zn", "Zn", "Zn", "Zn", "Zn", "O", "O", "O", "O", "O", "O", "O", "Zn", "Zn", "Zn", "Zn", "Zn", "Zn", "Zn", "O", "O", "O", "O", "O", "O", "O", "Zn", "Zn", "Zn", "Zn", "Zn", "Zn", "Zn", "O", "O", "O", "O", "O", "O", "O", "Zn", "Zn", "Zn", "Zn", "Zn", "Zn", "Zn", "O", "O", "O", "O", "O", "O", "O", "Zn", "Zn", "Zn", "Zn", "Zn", "Zn", "Zn", "O", "O", "O", "O", "O", "O", "O", "Zn", "Zn", "Zn", "Zn", "Zn", "Zn", "Zn", "O", "O", "O", "O", "O", "O", "O", "Zn", "Zn", "Zn", "Zn", "Ag", "Ag", "Ag", "Ag", "Zn", "Ag", "Zn", "Zn", "Ag", "Ag", "Ag", "Zn", "Zn", "Zn", "Zn", "Ag", "Ag", "Ag", "Ag", "Zn", "Zn", "Zn", "Zn", "Ag", "Ag", "Ag", "Ag", "Zn", "Zn", "Zn", "Zn"], "cartesian_positions_angstrom": [[-3.952, 1.845, -15.107], [0.124, 0.487, -14.729], [-0.686, 4.669, -14.828], [-5.329, 4.173, -14.653], [1.932, 4.885, -14.294], [-2.981, 6.169, -14.326], [-1.627, 2.35, -13.97], [4.273, 5.626, -12.969], [-3.403, 3.805, -12.862], [-0.753, 6.839, -13.14], [0.593, 2.998, -13.141], [3.076, 3.211, -12.711], [1.738, 6.77, -12.41], [-6.34, 3.605, -12.284], [-1.662, 2.794, -10.924], [-1.621, 6.532, -10.11], [3.194, 3.724, -10.058], [-0.059, 3.782, -10.137], [-4.92, 2.665, -10.286], [3.086, 5.672, -10.473], [0.09, 5.671, -10.705], [-3.238, 3.73, -10.044], [-1.618, 0.946, -10.11], [-3.237, 5.606, -10.778], [-7.967, 2.879, -10.439], [1.533, 2.693, -10.556], [-0.022, 3.75, -8.125], [-1.63, 0.97, -8.091], [-3.206, 3.763, -8.057], [0.028, 5.623, -7.531], [-4.862, 2.817, -7.525], [1.597, 2.777, -7.541], [3.214, 5.63, -7.538], [-8.09, 2.814, -7.552], [-3.233, 5.627, -7.478], [-1.606, 2.816, -7.475], [3.237, 3.729, -8.052], [-1.619, 6.527, -8.099], [1.609, 6.557, -8.248], [-6.475, 3.734, -8.244], [-4.866, 2.809, -5.525], [-3.236, 5.618, -5.483], [-1.615, 2.808, -5.484], [0.012, 5.616, -5.528], [0.007, 0.003, -5.536], [1.61, 2.797, -5.53], [3.23, 5.62, -5.526], [-6.481, 3.741, -4.922], [3.224, 3.748, -4.928], [-3.248, 3.74, -4.917], [-1.606, 6.552, -4.924], [-1.618, 0.925, -4.926], [0.007, 3.75, -4.919], [1.62, 6.556, -4.919], [-6.478, 3.74, -2.929], [3.239, 3.74, -2.929], [-3.239, 3.74, -2.929], [-1.619, 6.545, -2.929], [-1.619, 0.935, -2.929], [0.0, 3.74, -2.929], [1.619, 6.545, -2.929], [-4.858, 2.805, -2.296], [-3.239, 5.61, -2.296], [-1.619, 2.805, -2.296], [0.0, 5.61, -2.296], [0.0, 0.0, -2.296], [1.619, 2.805, -2.296], [3.239, 5.61, -2.296], [-4.858, 2.805, -0.316], [-3.239, 5.61, -0.316], [-1.619, 2.805, -0.316], [0.0, 5.61, -0.316], [0.0, 0.0, -0.316], [1.619, 2.805, -0.316], [3.239, 5.61, -0.316], [-6.478, 3.74, 0.316], [3.239, 3.74, 0.316], [-3.239, 3.74, 0.316], [-1.619, 6.545, 0.316], [-1.619, 0.935, 0.316], [0.0, 3.74, 0.316], [1.619, 6.545, 0.316], [-6.478, 3.74, 2.296], [3.239, 3.74, 2.296], [-3.239, 3.74, 2.296], [-1.619, 6.545, 2.296], [-1.619, 0.935, 2.296], [0.0, 3.74, 2.296], [1.619, 6.545, 2.296], [-4.858, 2.805, 2.929], [-3.239, 5.61, 2.929], [-1.619, 2.805, 2.929], [0.0, 5.61, 2.929], [0.0, 0.0, 2.929], [1.619, 2.805, 2.929], [3.239, 5.61, 2.929], [-4.86, 2.803, 4.899], [-3.247, 5.604, 4.904], [-1.622, 2.802, 4.902], [-0.002, 5.6, 4.902], [0.003, -0.002, 4.903], [1.617, 2.799, 4.905], [3.237, 5.604, 4.903], [-6.475, 3.736, 5.548], [3.234, 3.737, 5.545], [-3.242, 3.734, 5.542], [-1.622, 6.539, 5.526], [-1.62, 0.932, 5.531], [-0.002, 3.733, 5.546], [1.616, 6.544, 5.531], [-1.627, 6.53, 7.492], [1.612, 6.554, 7.497], [-1.62, 0.931, 7.499], [-3.244, 3.719, 7.513], [-6.458, 3.723, 7.52], [-0.009, 3.72, 7.519], [3.23, 3.744, 7.519], [-3.245, 5.599, 8.132], [3.229, 5.62, 8.138], [-0.002, 5.603, 8.128], [-8.094, 2.794, 8.126], [-1.626, 2.791, 8.164], [-4.852, 2.794, 8.198], [1.618, 2.791, 8.156], [-3.245, 5.54, 10.087], [0.036, 5.632, 10.08], [6.436, 5.601, 10.076], [3.203, 5.702, 10.101], [-1.671, 2.755, 10.142], [-4.797, 2.758, 10.187], [1.62, 2.779, 10.118], [3.241, 3.769, 10.653], [-1.63, 6.522, 10.714], [-3.226, 3.738, 10.814], [-1.618, 0.903, 10.763], [-0.014, 3.727, 10.69], [1.59, 6.524, 10.84], [-6.479, 3.705, 10.741], [3.427, 4.121, 12.502], [-0.172, 3.917, 12.574], [-1.658, 6.504, 12.636], [-6.516, 3.476, 12.624], [-2.818, 3.823, 13.095], [-1.338, 0.588, 13.022], [1.154, 6.393, 13.175], [1.72, 2.93, 13.956], [-3.23, 1.638, 14.595], [-3.46, 6.175, 14.585], [-1.101, 8.052, 14.668], [-0.776, 5.197, 14.662], [-0.733, 2.433, 15.118], [-5.051, 3.547, 14.857], [2.378, 4.945, 15.627], [1.564, 2.58, 16.623], [-2.676, 4.024, 16.081], [4.9, 5.618, 16.073], [0.743, 6.904, 16.078], [-3.303, 1.555, 17.336], [-7.431, 2.823, 17.394], [-0.263, 4.715, 17.209], [-3.843, 6.081, 17.377], [-0.752, 2.189, 17.95], [-4.923, 3.604, 17.614], [2.257, 4.766, 18.376], [-1.658, 6.278, 19.188], [0.871, 6.938, 18.991], [4.772, 5.538, 19.072], [-2.618, 3.843, 18.874], [1.644, 2.317, 19.274], [-3.351, 1.667, 20.237], [-7.364, 2.895, 20.285], [0.016, 4.384, 19.902], [-4.066, 5.901, 20.115]]}, "structure_relaxed_in_r2scan": {"lattice_angstrom": [[6.478, 5.61, 0.0], [-8.097, 2.805, 0.0], [3.094, 0.276, 36.016]], "species": ["Ag", "Ag", "Ag", "Zn", "Zn", "Ag", "Zn", "Ag", "Ag", "Zn", "Zn", "Zn", "Ag", "Ag", "Zn", "O", "O", "O", "Zn", "Zn", "Zn", "O", "O", "Zn", "Zn", "Zn", "Zn", "Zn", "Zn", "O", "O", "O", "O", "O", "O", "O", "Zn", "Zn", "Zn", "Zn", "Zn", "Zn", "Zn", "Zn", "Zn", "Zn", "Zn", "O", "O", "O", "O", "O", "O", "O", "Zn", "Zn", "Zn", "Zn", "Zn", "Zn", "Zn", "O", "O", "O", "O", "O", "O", "O", "Zn", "Zn", "Zn", "Zn", "Zn", "Zn", "Zn", "O", "O", "O", "O", "O", "O", "O", "Zn", "Zn", "Zn", "Zn", "Zn", "Zn", "Zn", "O", "O", "O", "O", "O", "O", "O", "Zn", "Zn", "Zn", "Zn", "Zn", "Zn", "Zn", "O", "O", "O", "O", "O", "O", "O", "Zn", "Zn", "Zn", "Zn", "Zn", "Zn", "Zn", "O", "O", "O", "O", "O", "O", "O", "Zn", "Zn", "Zn", "Zn", "Zn", "Zn", "Zn", "O", "O", "O", "O", "O", "O", "O", "Zn", "Zn", "Zn", "Zn", "Ag", "Ag", "Ag", "Ag", "Zn", "Ag", "Zn", "Zn", "Ag", "Ag", "Ag", "Zn", "Zn", "Zn", "Zn", "Ag", "Ag", "Ag", "Ag", "Zn", "Zn", "Zn", "Zn", "Ag", "Ag", "Ag", "Ag", "Zn", "Zn", "Zn", "Zn"], "cartesian_positions_angstrom": [[-4.02, 1.78, -15.206], [0.084, 0.426, -14.677], [-0.702, 4.607, -14.736], [-5.419, 4.036, -14.701], [1.883, 4.866, -14.278], [-2.869, 6.214, -14.36], [-1.68, 2.275, -14.033], [4.255, 5.572, -12.929], [-3.382, 3.818, -12.963], [-0.602, 6.858, -13.206], [0.639, 2.816, -13.281], [3.125, 3.153, -12.838], [1.835, 6.832, -12.441], [-6.266, 3.599, -12.216], [-1.707, 2.816, -10.906], [-1.717, 6.527, -10.128], [3.144, 3.81, -10.042], [-0.119, 3.86, -10.174], [-4.889, 2.584, -10.234], [3.061, 5.761, -10.41], [-0.072, 5.701, -10.928], [-3.26, 3.752, -10.032], [-1.589, 0.972, -10.103], [-3.349, 5.608, -10.8], [-7.997, 2.851, -10.518], [1.501, 2.956, -10.794], [-0.008, 3.76, -8.18], [-1.614, 0.965, -8.095], [-3.203, 3.765, -8.058], [0.039, 5.624, -7.534], [-4.842, 2.826, -7.46], [1.585, 2.739, -7.574], [3.224, 5.627, -7.514], [-8.081, 2.8, -7.545], [-3.234, 5.636, -7.471], [-1.587, 2.822, -7.48], [3.224, 3.723, -8.067], [-1.613, 6.516, -8.141], [1.622, 6.577, -8.249], [-6.45, 3.676, -8.259], [-4.86, 2.81, -5.498], [-3.234, 5.621, -5.492], [-1.604, 2.808, -5.502], [0.016, 5.615, -5.546], [0.012, -0.001, -5.551], [1.608, 2.787, -5.569], [3.231, 5.618, -5.528], [-6.484, 3.744, -4.904], [3.219, 3.738, -4.921], [-3.228, 3.744, -4.899], [-1.602, 6.55, -4.912], [-1.612, 0.926, -4.915], [0.018, 3.748, -4.913], [1.622, 6.548, -4.898], [-6.478, 3.74, -2.929], [3.239, 3.74, -2.929], [-3.239, 3.74, -2.929], [-1.619, 6.545, -2.929], [-1.619, 0.935, -2.929], [0.0, 3.74, -2.929], [1.619, 6.545, -2.929], [-4.858, 2.805, -2.296], [-3.239, 5.61, -2.296], [-1.619, 2.805, -2.296], [0.0, 5.61, -2.296], [0.0, 0.0, -2.296], [1.619, 2.805, -2.296], [3.239, 5.61, -2.296], [-4.858, 2.805, -0.316], [-3.239, 5.61, -0.316], [-1.619, 2.805, -0.316], [0.0, 5.61, -0.316], [0.0, 0.0, -0.316], [1.619, 2.805, -0.316], [3.239, 5.61, -0.316], [-6.478, 3.74, 0.316], [3.239, 3.74, 0.316], [-3.239, 3.74, 0.316], [-1.619, 6.545, 0.316], [-1.619, 0.935, 0.316], [0.0, 3.74, 0.316], [1.619, 6.545, 0.316], [-6.478, 3.74, 2.296], [3.239, 3.74, 2.296], [-3.239, 3.74, 2.296], [-1.619, 6.545, 2.296], [-1.619, 0.935, 2.296], [0.0, 3.74, 2.296], [1.619, 6.545, 2.296], [-4.858, 2.805, 2.929], [-3.239, 5.61, 2.929], [-1.619, 2.805, 2.929], [0.0, 5.61, 2.929], [0.0, 0.0, 2.929], [1.619, 2.805, 2.929], [3.239, 5.61, 2.929], [-4.858, 2.809, 4.903], [-3.248, 5.606, 4.908], [-1.623, 2.808, 4.907], [-0.0, 5.605, 4.908], [0.004, 0.002, 4.908], [1.618, 2.803, 4.911], [3.237, 5.608, 4.909], [-6.473, 3.738, 5.544], [3.235, 3.74, 5.541], [-3.242, 3.738, 5.545], [-1.624, 6.542, 5.518], [-1.618, 0.936, 5.523], [-0.002, 3.736, 5.537], [1.617, 6.55, 5.527], [-1.634, 6.536, 7.49], [1.613, 6.575, 7.501], [-1.619, 0.945, 7.497], [-3.246, 3.729, 7.527], [-6.456, 3.732, 7.525], [-0.008, 3.728, 7.518], [3.234, 3.75, 7.524], [-3.243, 5.607, 8.139], [3.23, 5.631, 8.113], [-0.004, 5.614, 8.104], [-8.095, 2.799, 8.11], [-1.624, 2.801, 8.156], [-4.854, 2.808, 8.205], [1.617, 2.8, 8.147], [-3.246, 5.557, 10.114], [0.034, 5.654, 10.06], [6.432, 5.617, 10.066], [3.209, 5.726, 10.083], [-1.666, 2.775, 10.15], [-4.804, 2.794, 10.224], [1.625, 2.806, 10.117], [3.247, 3.798, 10.639], [-1.623, 6.541, 10.715], [-3.216, 3.754, 10.83], [-1.617, 0.919, 10.752], [-0.013, 3.756, 10.677], [1.589, 6.543, 10.807], [-6.495, 3.733, 10.739], [3.33, 4.218, 12.5], [-0.104, 4.012, 12.566], [-1.624, 6.542, 12.635], [-6.71, 3.607, 12.631], [-2.72, 3.692, 13.13], [-1.406, 0.578, 13.06], [1.226, 6.419, 13.176], [1.74, 3.002, 13.997], [-3.257, 1.609, 14.693], [-3.48, 6.133, 14.543], [-1.067, 8.018, 14.654], [-0.766, 5.214, 14.656], [-0.727, 2.458, 15.076], [-5.062, 3.52, 14.724], [2.409, 4.893, 15.81], [1.564, 2.521, 16.624], [-2.695, 3.984, 16.045], [4.906, 5.648, 15.993], [0.792, 6.902, 16.043], [-3.303, 1.504, 17.382], [-7.443, 2.817, 17.311], [-0.184, 4.653, 17.167], [-3.831, 6.069, 17.352], [-0.759, 2.157, 17.924], [-4.919, 3.555, 17.546], [2.276, 4.723, 18.528], [-1.68, 6.224, 19.439], [0.784, 6.871, 18.875], [4.817, 5.475, 19.052], [-2.578, 3.855, 18.785], [1.644, 2.242, 19.245], [-3.403, 1.635, 20.145], [-7.361, 2.876, 20.307], [0.024, 4.35, 19.981], [-4.1, 5.855, 20.108]]}}], "notes_on_the_results": {"notes": ["at electron barriers under 0.37 eV the Fermi level is inside r²SCAN's own conduction band, whose electrons may hold the barrier up"]}, "run_times": ["structure search with the learned potential PET-MAD (173 atoms): 900 s on 16 vCPUs (AMD EPYC).", "r²SCAN relaxation in our DFT code (173 atoms): 251 s on 16 vCPUs (AMD EPYC).", "r²SCAN single point in our DFT code (173 atoms): 1,871 s on 16 vCPUs (Intel Xeon)."]}